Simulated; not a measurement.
{"formula": "C7H9LiO9S", "space_group": "P-1", "property": "effective masses", "method": {"name": "r²SCAN+rVV10 without spin–orbit coupling or phonons, as the bare bands' conductivity masses, averaged over each edge's carriers at 300 K", "program": "The DFT code and BoltzTraP2 26.3.1"}, "notes": ["A carrier's mass is the harmonic mean over directions.", "The distance to the next band is the least at one k-point, among the states within 0.1 eV of the edge.", "A density-of-states mass gives the effective density of states at 300 K, and can lie under the conductivity mass where a band isn't parabolic.", "Values are capped at 50 mₑ. A heavier mass is only rough, and the interpolation's noise can make it far too light.", "Coordinates of k are in the reciprocal axes of the conventional cell.", "The remaining notes are on the crystal's structure and ground state.", "The gap in r²SCAN+rVV10 is typically 20 to 30% too narrow, by our tests."], "caution": "Some of these results are doubtful; see the notes after them.", "values": {"electron_mass_mₑ": 9.4, "electron_masses_by_direction_mₑ": {"at 11° from the normal to the bc plane": 4.9, "at 5° from b": 9.2, "normal to the ab plane": "over 50"}, "electron_density_of_states_mass_mₑ": 7.4, "effective_density_of_conduction_states_at_300_K_per_cm3": 5.1e+20, "conduction_bottom_at": "zone-boundary point k = (0, 0, 0.5)", "distance_to_the_next_conduction_band_eV": 0.18, "hole_mass_mₑ": 5.6, "hole_masses_by_direction_mₑ": {"along a": 2.0, "normal to the ab plane": 25, "at 2° from the normal to the ac plane": "over 50"}, "hole_density_of_states_mass_mₑ": 6.5, "effective_density_of_valence_states_at_300_K_per_cm3": 4.1e+20, "valence_top_at": "Γ", "distance_to_the_next_valence_band_eV": 0.37}, "structure": {"cell": {"a": 6.556, "b": 7.146, "c": 11.551, "alpha": 83.52, "beta": 78.67, "gamma": 68.61}, "sites": [["Li", "2i", 0.2222, 0.0243, 0.4801], ["H", "2i", -0.0054, 0.0854, 0.3256], ["H", "2i", 0.0503, 0.6353, 0.8133], ["H", "2i", 0.1418, 0.7254, 0.6033], ["H", "2i", 0.0856, 0.5984, 0.3669], ["H", "2i", 0.1581, 0.3434, 0.9007], ["H", "2i", 0.2435, 0.781, 0.1306], ["H", "2i", 0.3169, 0.6133, 0.3601], ["H", "2i", 0.3591, 0.3094, 0.3429], ["H", "2i", 0.4717, 0.3896, 0.1495], ["C", "2i", 0.1192, 0.1247, 0.1018], ["C", "2i", 0.2389, 0.1842, 0.888], ["C", "2i", 0.2312, 0.0514, 0.9859], ["C", "2i", 0.3463, 0.114, 0.778], ["C", "2i", 0.3342, 0.8416, 0.9703], ["C", "2i", 0.4555, 0.9046, 0.7633], ["C", "2i", 0.4464, 0.7707, 0.8596], ["O", "2i", 0.0331, 0.3225, 0.1078], ["O", "2i", 0.056, 0.8675, 0.5931], ["O", "2i", 0.1045, 0.0094, 0.1894], ["O", "2i", 0.1962, 0.2412, 0.5812], ["O", "2i", 0.2416, 0.484, 0.6957], ["O", "2i", 0.241, 0.5376, 0.331], ["O", "2i", 0.328, 0.7066, 0.0591], ["O", "2i", 0.4355, 0.1568, 0.344], ["O", "2i", 0.4348, 0.7656, 0.4105], ["S", "2i", 0.3369, 0.2793, 0.6534]], "relaxed_in": "r²SCAN+rVV10", "starting_structure": "a measured one from the Crystallography Open Database"}, "ground_state": {"method": "r²SCAN+rVV10", "program": "dft", "energy_above_hull_meV_per_atom": 110, "magnetic_order": "none"}, "notes_on_the_results": {"notes": ["The conduction band comes within 0.02 eV of its bottom at Γ too.", "Electrons, whose edge lies at the zone-boundary point k = (0, 0, 0.5): 4.90 mₑ at 11° from the normal to the bc plane, 9.25 at 5° from b and 130 normal to the ab plane, with a harmonic mean of 9.38. Their band comes within 0.02 eV of that edge at Γ, where the gap counts as direct. Their density-of-states mass, with all bands and valleys, is 7.41 mₑ. At the edge's own wavevector, the next band lies 0.40 eV higher. Among the states within 0.1 eV of the edge, that vertical distance falls to about 0.18 eV.", "Holes, whose edge lies at Γ: 2.05 mₑ along a, 25.3 normal to the ab plane and 84 at 2° from the normal to the ac plane, with a harmonic mean of 5.56. Their density-of-states mass, with all bands and valleys, is 6.47 mₑ. At the edge's own wavevector, the next band lies 0.48 eV lower. Among the states within 0.1 eV of the edge, that vertical distance falls to about 0.37 eV.", "The remaining notes are on the crystal's structure and ground state.", "Its volume ends 7% smaller than in the measured structure from which it began. The calculation leaves out thermal and zero-point expansion."], "on_the_method": {"known_error": "We have no test on bands as narrow as its electrons' and holes', whose masses depend strongly on the functional, and whose real carriers often hop as small polarons."}}, "run_times": {"this_property": ["r²SCAN+rVV10 single point with band energies, 4 runs (54 atoms, 24 k-points): from 22 s (bands at 62 k-points) to 44 s (bands at 320 k-points) on 16 vCPUs (AMD EPYC), summing to 2.5 min.", "BoltzTraP2, band interpolation and Boltzmann transport (54 atoms, 4 bands, 327 irreducible k-points): 3 s on 4 vCPUs (AMD EPYC).", "Together these used 40 vCPU-minutes."]}}